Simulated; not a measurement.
{"formula": "Ca11Pd4In9", "space_group": "Cmmm", "property": "relaxed structure and formation energy", "method": {"name": "r²SCAN", "program": "dft", "known_error": "On alloys and other crystals with few anions or none in our tests, it missed measured formation enthalpies by 0.05 eV per atom and volumes by 1.5% on average. Its competing phases and elements may have used any of our builds. Put on one zero, their energies agreed within 0.13 meV per atom in nine of ten, but about one magnetic run in fifty ended in another state."}, "notes": ["A learned potential took the relaxation's first steps, and DFT finished it. No distortion of lower symmetry was looked for, except any that an order of spins or orbitals brings, so the crystal may be unstable against one.", "The hull is built from a list of measured and predicted phases of these elements, in the same method. Most of those were relaxed by a learned potential and then loosely by DFT, which in a few left the potential's cell as it was.", "In our tests the cohesive energies of 22 transition metals missed by 0.4 eV per atom on average, and a compound carries its elements' errors in proportion.", "The states at the Fermi level are averaged over about 0.1 eV.", "A label such as Ca1 counts that element's sites, in the structure's order.", "The formation energy is relative to fcc Ca, fcc Pd (ferromagnetic in r²SCAN, unlike the real metal; the moments lower that metal by about 10 meV per Pd atom) and tetragonal In.", "Our list of phases has no other structure of this formula, so none was compared."], "structure": {"cell": {"a": 14.836, "b": 22.421, "c": 3.717}, "sites": [["Ca", "2a", 0, 0, 0], ["Ca", "4g", 0.3087, 0, 0], ["Ca", "4i", 0, 0.1608, 0], ["Ca", "4i", 0, 0.3736, 0], ["Ca", "8p", 0.2419, 0.1721, 0], ["Pd", "8q", 0.1522, 0.3991, 0.5], ["In", "2c", 0.5, 0, 0.5], ["In", "8q", 0.1022, 0.2674, 0.5], ["In", "8q", 0.151, 0.0702, 0.5]], "relaxed_in": "r²SCAN", "before_relaxation": {"source": "a calculated one from the Alexandria database", "space_group": "Cmmm", "cell": {"a": 14.672, "b": 22.212, "c": 3.862}, "sites": [["Ca", "2a", 0, 0, 0], ["Ca", "4g", 0.3038, 0, 0], ["Ca", "4i", 0, 0.1628, 0], ["Ca", "4i", 0, 0.37, 0], ["Ca", "8p", 0.2438, 0.1709, 0], ["Pd", "8q", 0.1488, 0.4008, 0.5], ["In", "2c", 0.5, 0, 0.5], ["In", "8q", 0.1047, 0.2649, 0.5], ["In", "8q", 0.1469, 0.0721, 0.5]]}}, "values": {"formation_energy_eV_per_atom": -0.636, "energy_above_hull_meV_per_atom": 26, "cohesive_energy_eV_per_atom": 3.17, "band_gap_eV": 0.0, "states_at_fermi_level_per_eV_per_atom": 0.57, "unenhanced_sommerfeld_coefficient_mJ_per_K2_per_mol_of_atoms": 1.34, "density_g_per_cm3": 5.1, "volume_Å3_per_atom": 25.76, "magnetic_order": "none", "dimensions_of_bonding": 3, "is_polar": false, "nearest_neighbours_Å": {"Ca–Pd": 2.91, "Pd–In": 3.0, "In–In": 3.03, "Ca–In": 3.24}, "neighbours": {"Ca1": "8 In at 3.31 Å and 4 Ca (2 at 3.61 and 2 at 3.72 Å) [cuboctahedron]", "Ca2 and Ca4": "4 Pd at 2.98 to 2.99 Å and 6 In at 3.38 to 3.39 Å", "Ca3": "8 In (4 at 3.39 and 4 at 3.55 Å) and 5 Ca (2 at 3.60, 1 at 3.61 and 2 at 3.72 Å)", "Ca5": "2 Pd at 2.91 Å (79° apart), 6 In (2 at 3.24, 2 at 3.26 and 2 at 3.51 Å) and 4 Ca (1 at 3.50, 1 at 3.60 and 2 at 3.72 Å)", "Pd": "6 Ca (2 at 2.91, 2 at 2.98 and 2 at 2.99 Å) and 3 In (1 at 3.00, 1 at 3.04 and 1 at 3.20 Å)", "In1": "4 Pd at 3.20 Å, 8 Ca at 3.39 Å and 2 In at 3.72 Å", "In2": "3 In (1 at 3.03 and 2 at 3.72 Å), 1 Pd at 3.04 Å and 8 Ca at 3.26 to 3.51 Å [distorted anticuboctahedron]", "In3": "1 Pd at 3.00 Å, 3 In (1 at 3.15 and 2 at 3.72 Å) and 8 Ca at 3.24 to 3.55 Å [distorted anticuboctahedron]"}, "shortest_distances_of_other_pairs_Å": {"Pd–Pd": 3.72}, "lowest_mixture_of_other_formulas": [{"formula": "CaIn", "space_group": "I4/mmm", "share_of_atoms": 0.583, "formation_energy_eV_per_atom": -0.586, "structure_is_from": "the Materials Project"}, {"formula": "Ca2Pd2In", "space_group": "C2/c", "share_of_atoms": 0.417, "formation_energy_eV_per_atom": -0.768, "structure_is_from": "the Materials Project"}], "energy_above_that_mixture_meV_per_atom": 26}, "notes_on_the_results": {"notes": ["The relaxed crystal is itself among the listed phases, one from Alexandria.", "No moments survive from a start with parallel spins."]}, "run_times": {"relaxation_and_ground_state": ["The learned potential PET-MAD, first guess at the structure, which DFT may not use (24 atoms): 10 s on 4 vCPUs (AMD EPYC).", "r²SCAN single point, 2 runs (24 atoms): 47 s (56 k-points, light settings) and 73 s (18 k-points, spin-polarised) on 4 vCPUs (Intel Xeon).", "r²SCAN single point, 2 runs (24 atoms): 18 s (168 k-points) and 24 s (56 k-points, spin-polarised, light settings) on 16 vCPUs.", "r²SCAN relaxation, 2 runs (24 atoms): 47 s (64 k-points, 6 steps) and 70 s (168 k-points, 4 steps) on 16 vCPUs (Intel Xeon).", "r²SCAN single point with band energies (24 atoms, 99 k-points, bands at 94 k-points): 91 s on 16 vCPUs (Intel Xeon).", "Together these used 75 vCPU-minutes."]}}